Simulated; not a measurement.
{"formula": "Sn4SbTe2Se", "space_group": "P2/m", "property": "Mössbauer parameters", "of": {"nucleus": "121Sb"}, "method": {"name": "r²SCAN+rVV10", "program": "dft", "known_error": "In our tests its isomer shifts missed 16 measured ones by 0.5 mm/s on average, and its quadrupole couplings missed 83 measured ones of various elements, three of them Sb's, by 10% in the median."}, "notes": ["The parameters are for atoms at rest. Velocities are for the γ ray of 37.13 keV. The coupling is eQVzz, for the ground level's tabulated quadrupole moment Q of −543 mb (Stone, IAEA, INDC(NDS)-0833, 2021).", "The isomer shift is against InSb, from the density at the nucleus by a straight line that is fitted to the measured shifts of 16 sites. In our tests that line put InSb itself at +0.47 mm/s, and not at zero. How well it ranks similar crystals hasn't been tested.", "Spin–orbit coupling is left out, which can move the gradients at and beside Sn, Sb and Te. In our tests it moved some heavy elements' by next to nothing, and Bi's in Bi₂Se₃ by over half."], "caution": "Some of these results are doubtful; see the notes after them.", "values": {"sites": {"Sb": {"isomer_shift_mm_per_s": -0.59, "quadrupole_coupling_mm_per_s": -1.44, "Vzz_1e21_V_per_m2": 3.27, "asymmetry": 0.29, "Vzz_axis": "at 51° to its shortest bond (to Sn)"}}}, "structure": {"cell": {"a": 7.539, "b": 4.352, "c": 7.591, "beta": 109.46}, "sites": [["Sn", "2m", 0.2577, 0, 0.7645], ["Sn", "2n", 0.2461, 0.5, 0.2363], ["Sb", "1a", 0, 0, 0], ["Te", "1f", 0, 0.5, 0.5], ["Te", "1g", 0.5, 0, 0.5], ["Se", "1e", 0.5, 0.5, 0]], "relaxed_in": "r²SCAN+rVV10", "starting_structure": "a calculated one from the Alexandria database"}, "ground_state": {"method": "r²SCAN+rVV10", "program": "dft", "energy_above_hull_meV_per_atom": 40, "magnetic_order": "none"}, "notes_on_the_results": {"notes": ["At Sb, a coarser mesh of k-points changes the quadrupole coupling by 0.09 mm/s.", "By Löwdin's projections, Sb's valence shell holds 1.62 s and 3.46 p electrons, of which the p orbital along the axis of Vzz holds 1.14 electrons, and the two across it 1.16 each on average. These counts move charge from anions to cations, so they compare only between sites with like neighbours, and to about 0.03 electron. In our tests an imbalance of under 0.2 electron followed the gradient poorly. In a few test crystals an s electron was worth about −19 mm/s of shift, and a p electron +1."]}, "run_times": {"this_property": ["r²SCAN+rVV10 single point with electric field gradients, 2 runs (8 atoms): 14 s (864 k-points) and 39 s (1,760 k-points) on 16 vCPUs (AMD EPYC).", "r²SCAN+rVV10 single point (8 atoms, 384 k-points): 19 s on 16 vCPUs (AMD EPYC).", "Together these used 19 vCPU-minutes."]}}